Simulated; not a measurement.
{"formula": "Cu2SeF", "space_group": "C2/m", "property": "relaxed structure and formation energy", "method": {"name": "r²SCAN", "program": "dft", "known_error": "On compounds other than oxides and halides in our tests, it missed measured formation enthalpies by 0.06 eV per atom and volumes by 1.6% on average. Its competing phases and elements may have used any of our builds. Put on one zero, their energies agreed within 0.13 meV per atom in nine of ten, but about one magnetic run in fifty ended in another state."}, "notes": ["The hull is built from a list of measured and predicted phases of these elements, in the same method. Most of those were relaxed by a learned potential and then loosely by DFT, which in a few left the potential's cell as it was.", "In our tests the cohesive energies of 22 transition metals missed by 0.4 eV per atom on average, and a compound carries its elements' errors in proportion.", "The states at the Fermi level are averaged over about 0.1 eV.", "A label such as Cu1 counts that element's sites, in the structure's order.", "The formation energy is relative to fcc Cu, trigonal Se and F₂ molecules.", "Our list of phases has no other structure of this formula, so none was compared."], "values": {"formation_energy_eV_per_atom": -0.706, "energy_above_hull_meV_per_atom": 101, "cohesive_energy_eV_per_atom": 3.5, "band_gap_eV": 0.0, "states_at_fermi_level_per_eV_per_atom": 0.41, "unenhanced_sommerfeld_coefficient_mJ_per_K2_per_mol_of_atoms": 0.97, "density_g_per_cm3": 6.25, "volume_Å3_per_atom": 14.95, "magnetic_order": "none", "dimensions_of_bonding": 3, "is_polar": false, "nearest_neighbours_Å": {"Cu–F": 2.12, "Cu–Se": 2.33}, "neighbours": {"Cu1": "3 F (2 at 2.12 and 1 at 2.34 Å) and 3 Se (1 at 2.53, 1 at 2.54 and 1 at 2.60 Å) [CuF₃Se₃ octahedron, uneven bonds, angles 76 to 104°]", "Cu2": "1 F at 2.30 Å, 3 Se (2 at 2.33 and 1 at 2.47 Å) and 2 Cu at 2.49 Å [CuFSe₃, with angles of 93, 99, 118 and 123°]", "Se": "6 Cu at 2.33 to 2.60 Å", "F": "4 Cu (2 at 2.12, 1 at 2.30 and 1 at 2.34 Å)"}, "lowest_mixture_of_other_formulas": [{"formula": "Cu3Se2", "space_group": "P-42_1m", "share_of_atoms": 0.625, "formation_energy_eV_per_atom": -0.191, "structure_is_from": "the Materials Project"}, {"formula": "CuF2", "space_group": "P2_1/c", "share_of_atoms": 0.375, "formation_energy_eV_per_atom": -1.833, "structure_is_from": "the Materials Project"}], "energy_above_that_mixture_meV_per_atom": 101}, "structure": {"cell": {"a": 12.494, "b": 4.096, "c": 5.086, "beta": 113.21}, "sites": [["Cu", "4i", 0.1254, 0, 0.377], ["Cu", "4i", 0.3094, 0, 0.0201], ["Se", "4i", 0.095, 0, 0.8419], ["F", "4i", 0.3286, 0, 0.5885]], "relaxed_in": "r²SCAN", "before_relaxation": {"source": "a calculated one from the Alexandria database", "space_group": "C2/m", "cell": {"a": 13.339, "b": 4.057, "c": 5.062, "beta": 111.76}, "sites": [["Cu", "4i", 0.1088, 0, 0.3624], ["Cu", "4i", 0.3034, 0, 0.0056], ["Se", "4i", 0.1031, 0, 0.8519], ["F", "4i", 0.3555, 0, 0.612]]}}, "notes_on_the_results": {"notes": ["DFT reaches this structure both by itself and after a learned potential has taken the relaxation's first steps. No distortion of lower symmetry was looked for, except any that an order of spins or orbitals brings, so the crystal may be unstable against one.", "Through its 3 Se and 3 F, Cu1 shares edges with 7 Cu, and corners with 10 Cu (Cu–Se/F–Cu 86 to 176°). Through its 3 Se and 1 F, Cu2 shares edges with 5 Cu, and corners with 8 Cu (Cu–Se–Cu 86 to 176°).", "No lower state came from starting with parallel or opposed spins."]}, "run_times": {"relaxation_and_ground_state": ["The learned potential PET-MAD, first guess at the structure, which DFT may not use (8 atoms): 15 s on 4 vCPUs (AMD EPYC).", "r²SCAN single point, 6 runs (8 atoms): from 12 s (336 k-points, light settings) to 20 s (100 k-points, spin-polarised) on 4 vCPUs (AMD EPYC), summing to 86 s.", "r²SCAN single point, 9 runs: from 7 s (8 atoms, 315 k-points, spin-polarised, light settings) to 31 s (16 atoms, 192 k-points, spin-polarised, light settings) on 16 vCPUs (AMD EPYC), summing to 2.1 min.", "r²SCAN relaxation, 6 runs (8 atoms): from 7 s (320 k-points, 2 steps) to 26 s (800 k-points, 7 steps) on 16 vCPUs (AMD EPYC), summing to 85 s.", "r²SCAN single point with band energies (8 atoms, 384 k-points, bands at 524 k-points): 16 s on 16 vCPUs (AMD EPYC).", "Together these used 68 vCPU-minutes."]}}